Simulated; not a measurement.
{"formula": "Sr2MgSi2O7", "space_group": "P-42_1m", "property": "a U for most anions' p and metals' d shells, and the gap", "method": {"name": "ACBN0, starting from the crystal as relaxed in r²SCAN", "program": "Octopus 16.4; Quantum ESPRESSO 7.5", "run_in": "PBEsol+U by ACBN0", "as_run": ["Octopus calculated a U, less its J, for each shell below, from its own orbitals and occupations by ACBN0, self-consistently in PBEsol, without spin or spin–orbit coupling and with no atom moved."], "by_quantity": ["band gap: PBEsol with ACBN0's U's"], "in_general": "ACBN0 gives most anions' p shells and most metals' filled or filling d shells a U, from their Hartree–Fock energy, self-consistently in PBEsol without spin–orbit coupling. Its orbitals aren't orthogonalised, which can change gaps by 1 eV. A magnet starts from its ground state's order, and its orbitals' states aren't searched. On 67 crystals, four magnetic, our tests missed measured gaps by 0.5 eV on average, and by up to 2.4. Octopus calculates the U's and the bands, and Quantum ESPRESSO checks the gap with the same U's. Our own scripts read the gaps from them."}, "notes": ["Octopus calculated a U, less its J, for each shell below, from its own orbitals and occupations by ACBN0, self-consistently in PBEsol, without spin or spin–orbit coupling and with no atom moved.", "The band edges were sought on the k-mesh, and at the ground state's own edges and nearest valleys."], "values": {"band_gap_by_ACBN0_in_eV": 7.52, "mean_U_of_the_most_electronegative_anion's_p_shell_by_ACBN0_in_eV": 8.5}, "structure": {"cell": {"a": 8.013, "c": 5.163}, "sites": [["Sr", "4e", 0.1653, 0.6653, 0.492], ["Mg", "2a", 0, 0, 0], ["Si", "4e", 0.3613, 0.8613, 0.0561], ["O", "2c", 0, 0.5, 0.8369], ["O", "4e", 0.3601, 0.8601, 0.7454], ["O", "8f", 0.0794, 0.1899, 0.8019]], "relaxed_in": "r²SCAN", "starting_structure": "a measured one from the Crystallography Open Database"}, "notes_on_the_results": {"notes": ["Hubbard U: O1 2p 8.16, O2 2p 8.45 and O3 2p 8.66 eV. No other shell gets one. A state counts towards a U by its share on that shell, so the U is smaller, often by half, where the shell's band mixes with another.", "Band gap: those U's give 7.52 eV (Quantum ESPRESSO, which checks it, gives 7.52 eV). It is indirect, and the least direct one is 7.84 eV. In plain PBEsol, on the same structure, the gap is 4.58 eV."]}, "run_times": {"this_calculation": ["Octopus, PBEsol ACBN0 self-consistent DFT+U ground state with a second run without U (24 atoms, 16 k-points, 30×48×48 real-space grid): 19 min on 16 vCPUs (AMD EPYC)."]}}